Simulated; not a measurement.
{"pair": "He–Rh", "atomic_numbers": [2, 45], "series": ["Short-range repulsion between He and another atom", "Short-range repulsion between Rh and another atom"], "about": "The energy of two neutral atoms as they're pushed together, over that of the separate atoms in the same method. It sets how an ion scatters and slows in plasma etching, sputtering and implantation. Each value is that of the lowest electronic state found with the nuclei at rest. A real collision can be too fast to stay in that state, and can eject electrons, and in a solid the neighbours change the last few eV.", "method": "All-electron calculations in PySCF, spin-unrestricted, with scalar relativity (spin-free X2C), Gaussian nuclei, density fitting and no spin–orbit coupling. The basis is Dyall's uncontracted all-electron triple-zeta one, to which we added even-tempered diffuse functions, and d and f functions in its gaps. It has no counterpoise correction. Of the functionals, r²SCAN is the main one, and only ωB97M-V has a term for dispersion.", "search": "At each distance r²SCAN searched the spins and the numbers of filled σ, π, δ and φ orbitals, in the like double-zeta basis, with real orbitals and the symmetry C2v. It moved one electron at a time, tried the neighbouring distances' configurations and orbitals, and tried opposite spins on the two atoms. The other methods ranked up to twelve of its configurations within 2 eV of its lowest, in that basis. Its own lowest few and each of theirs were then run in the triple-zeta basis, where each method gives its lowest. They all start from r²SCAN's orbitals, so they can miss a state that it puts higher or lacks, as where Hartree–Fock would part the two spins further, or slide into another of the same symmetry. No solution's stability was tested, so one may be a saddle point, and too high. For each free atom, up to eight within 2 eV were run in every method. A d-block atom was also run from every high-spin filling of its s and d orbitals, and of their hybrids. Under about 100 eV, Hartree–Fock then made a like search of its own for the pair, and gives the lower of its two results. MP2 and CCSD(T) weren't run on that search's states.", "correlated_methods": "CCSD(T) is unrestricted MP2 in the triple-zeta basis, plus the difference between CCSD(T) and MP2 in the double-zeta one, without its highest empty orbitals. For the pair it's the lowest over the configurations that are lowest in r²SCAN, ωB97M-V or MP2. A run with an amplitude over 0.6 has broken down, and isn't counted, for the pair or for an atom. CCSD(T) also needs the same Hartree–Fock determinant in both bases. So under 100 eV it isn't given where a jump in the difference between their MP2 correlation energies suggests otherwise, as at about 0.2% of points. MP2 and CCSD(T) correlate the outer 29 of the 47 electrons, and are given only at distances where a gap still lies between those and the rest. In MP2 tests of four heavy pairs that freeze shallow shells, that raised the repulsion by up to 4% at 20 to 110 eV, and by up to 16% at a few eV.", "formulas": "ZBL, Kr–C and Molière aren't calculations of this pair. They're the general screened Coulomb formulas that simulators of sputtering and implantation use, with the last two on Firsov's screening length, as in SDTrimSP's manual (Mutzke et al., report IPP 2019-02).", "numerical_checks": "A sample of 89 pairs was searched again, about twice as widely. Atoms with open d shells are the hardest to search, and there is one such atom in 39 of those pairs, and two in 14. Of the sample's 1845 distances, the second search was over 0.05 eV lower at 5 (at worst by 0.08 eV, for Mg–La at 2.2 Å, or 4% of its energy of 2.11 eV), and the first at 4 (at worst by 0.12 eV, for Br–Zr at 2 Å, or 7.1% of its energy of -1.67 eV). At 24 test geometries of 12 pairs, a much finer grid, exact integrals on the same density, and dropping fewer nearly dependent functions each moved r²SCAN's repulsion by at most 0.004 eV, and at most 0.7%.", "lab_check": "This sort of pair hasn't been checked against measurements, which we have only for pairs of noble gases. Pairs of noble gases missed our check against 26 curves of 14 pairs, which were fitted to the scattering of fast beams between 1954 and 1974, and mostly come from one review (Leonas, Sov. Phys. Usp. 15, 266 (1973)). At the middles of those curves, from 0.4 to 78 eV, r²SCAN's closest approach is off by a mean 5.4% (the mark was 5%, the signed mean is +3.7% and the worst 13%), CCSD(T)'s by 5.4% and the ZBL formula's by 9.7%. In its changes between pairs, of a mean 0.61 Å, r²SCAN is off by 21% (the mark was a third), with the right sign in 219 of the 222 over 0.1 Å.", "doubts": ["Some of these results are doubtful; see the notes after them."], "free_atoms_in_r²SCAN": {"He": {"spin": 0, "highest_filled_level_eV": -16.54}, "Rh": {"spin": 3, "highest_filled_level_eV": -4.94, "spin_in_other_methods": {"LDA": 1, "MP2": 1}}}, "energies_eV": [{"distance_Å": 0.07, "r²SCAN": 10565.1, "LDA": 10563.3, "PBE0": 10564.3, "ωB97M-V": 10564.8, "Hartree–Fock": 10567.0, "MP2": 10564.6, "CCSD(T)": 10565.3, "ZBL": 10969.9, "Kr–C": 10910.7, "Molière": 10390.1}, {"distance_Å": 0.1, "r²SCAN": 6144.3, "LDA": 6142.1, "PBE0": 6143.5, "ωB97M-V": 6144.0, "Hartree–Fock": 6146.1, "MP2": 6143.6, "CCSD(T)": 6144.3, "ZBL": 6409.8, "Kr–C": 6323.4, "Molière": 6041.2}, {"distance_Å": 0.125, "r²SCAN": 4239.5, "LDA": 4237.6, "PBE0": 4238.8, "ωB97M-V": 4239.2, "Hartree–Fock": 4241.2, "MP2": 4238.6, "CCSD(T)": 4239.3, "ZBL": 4461.7, "Kr–C": 4379.1, "Molière": 4191.4}, {"distance_Å": 0.15, "r²SCAN": 3070.5, "LDA": 3068.8, "PBE0": 3070.0, "ωB97M-V": 3070.2, "Hartree–Fock": 3072.2, "MP2": 3069.4, "CCSD(T)": 3070.1, "ZBL": 3259.7, "Kr–C": 3189.8, "Molière": 3057.7}, {"distance_Å": 0.2, "r²SCAN": 1800.0, "LDA": 1798.0, "PBE0": 1799.5, "ωB97M-V": 1799.7, "Hartree–Fock": 1802.0, "MP2": 1798.8, "CCSD(T)": 1799.6, "ZBL": 1910.2, "Kr–C": 1869.1, "Molière": 1801.5}, {"distance_Å": 0.25, "r²SCAN": 1169.6, "LDA": 1167.1, "PBE0": 1169.1, "ωB97M-V": 1169.4, "Hartree–Fock": 1172.3, "MP2": 1168.7, "CCSD(T)": 1169.5, "ZBL": 1213.7, "Kr–C": 1193.6, "Molière": 1164.6}, {"distance_Å": 0.3, "r²SCAN": 799.7, "LDA": 797.1, "PBE0": 799.3, "ωB97M-V": 799.6, "Hartree–Fock": 802.6, "MP2": 799.0, "CCSD(T)": 799.7, "ZBL": 813.8, "Kr–C": 806.0, "Molière": 802.2}, {"distance_Å": 0.35, "r²SCAN": 557.7, "LDA": 555.5, "PBE0": 557.4, "ωB97M-V": 557.5, "Hartree–Fock": 560.3, "MP2": 557.0, "CCSD(T)": 557.6, "ZBL": 567.6, "Kr–C": 565.9, "Molière": 578.4}, {"distance_Å": 0.4, "r²SCAN": 393.9, "LDA": 391.9, "PBE0": 393.6, "ωB97M-V": 393.6, "Hartree–Fock": 396.0, "MP2": 393.1, "CCSD(T)": 393.7, "ZBL": 408.2, "Kr–C": 409.2, "Molière": 431.2}, {"distance_Å": 0.45, "r²SCAN": 282.0, "LDA": 280.3, "PBE0": 281.7, "ωB97M-V": 281.7, "Hartree–Fock": 283.9, "MP2": 281.2, "CCSD(T)": 281.7, "ZBL": 301.0, "Kr–C": 302.8, "Molière": 329.7}, {"distance_Å": 0.5, "r²SCAN": 205.0, "LDA": 203.3, "PBE0": 204.7, "ωB97M-V": 204.6, "Hartree–Fock": 206.7, "MP2": 204.1, "CCSD(T)": 204.7, "ZBL": 226.5, "Kr–C": 228.3, "Molière": 256.9}, {"distance_Å": 0.6, "r²SCAN": 113.3, "LDA": 111.6, "PBE0": 113.0, "ωB97M-V": 113.0, "Hartree–Fock": 115.0, "MP2": 112.5, "CCSD(T)": 113.0, "ZBL": 134.7, "Kr–C": 135.8, "Molière": 162.5}, {"distance_Å": 0.7, "r²SCAN": 65.79, "LDA": 64.1, "PBE0": 65.56, "ωB97M-V": 65.58, "Hartree–Fock": 67.73, "MP2": 65.1, "CCSD(T)": 65.68, "ZBL": 84.32, "Kr–C": 84.77, "Molière": 106.6}, {"distance_Å": 0.8, "r²SCAN": 39.42, "LDA": 37.64, "PBE0": 39.19, "ωB97M-V": 39.23, "Hartree–Fock": 41.44, "MP2": 38.74, "CCSD(T)": 39.35, "ZBL": 54.82, "Kr–C": 54.92, "Molière": 71.78}, {"distance_Å": 0.9, "r²SCAN": 23.87, "LDA": 22.07, "PBE0": 23.65, "ωB97M-V": 23.65, "Hartree–Fock": 25.91, "MP2": 23.21, "CCSD(T)": 23.8, "ZBL": 36.71, "Kr–C": 36.65, "Molière": 49.17}, {"distance_Å": 1.0, "r²SCAN": 14.43, "LDA": 12.68, "PBE0": 14.23, "ωB97M-V": 14.17, "Hartree–Fock": 16.4, "MP2": 13.8, "CCSD(T)": 14.31, "ZBL": 25.16, "Kr–C": 25.03, "Molière": 34.14}, {"distance_Å": 1.1, "r²SCAN": 8.619, "LDA": 7.023, "PBE0": 8.494, "ωB97M-V": 8.371, "Hartree–Fock": 10.53, "MP2": 8.07, "CCSD(T)": 8.502, "ZBL": 17.58, "Kr–C": 17.42, "Molière": 23.95}, {"distance_Å": 1.2, "r²SCAN": 5.1, "LDA": 3.662, "PBE0": 5.029, "ωB97M-V": 4.852, "Hartree–Fock": 6.888, "MP2": 4.61, "CCSD(T)": 5.003, "ZBL": 12.48, "Kr–C": 12.31, "Molière": 16.95}, {"distance_Å": 1.3, "r²SCAN": 3.013, "LDA": 1.681, "PBE0": 2.932, "ωB97M-V": 2.694, "Hartree–Fock": 4.605, "MP2": 2.53, "CCSD(T)": 2.969, "ZBL": 8.994, "Kr–C": 8.807, "Molière": 12.08}, {"distance_Å": 1.4, "r²SCAN": 1.809, "LDA": 0.556, "PBE0": 1.716, "ωB97M-V": 1.42, "Hartree–Fock": 3.151, "MP2": 1.251, "CCSD(T)": 1.628, "ZBL": 6.563, "Kr–C": 6.362, "Molière": 8.657}, {"distance_Å": 1.5, "r²SCAN": 1.14, "LDA": -0.034, "PBE0": 1.037, "ωB97M-V": 0.691, "Hartree–Fock": 2.121, "MP2": 0.525, "CCSD(T)": 0.939, "ZBL": 4.845, "Kr–C": 4.633, "Molière": 6.238}, {"distance_Å": 1.6, "r²SCAN": 0.784, "LDA": -0.308, "PBE0": 0.675, "ωB97M-V": 0.288, "Hartree–Fock": 1.474, "MP2": 0.173, "CCSD(T)": 0.575, "ZBL": 3.616, "Kr–C": 3.396, "Molière": 4.515}, {"distance_Å": 1.8, "r²SCAN": 0.515, "LDA": -0.405, "PBE0": 0.423, "ωB97M-V": -0.025, "Hartree–Fock": 0.797, "MP2": 0.136, "CCSD(T)": 0.535, "ZBL": 2.074, "Kr–C": 1.854, "Molière": 2.392}, {"distance_Å": 2.0, "r²SCAN": 0.307, "LDA": -0.298, "PBE0": 0.348, "ωB97M-V": -0.077, "Hartree–Fock": 0.492, "MP2": 0.101, "CCSD(T)": 0.361, "ZBL": 1.232, "Kr–C": 1.028, "Molière": 1.283}, {"distance_Å": 2.2, "r²SCAN": 0.19, "LDA": -0.192, "PBE0": 0.218, "ωB97M-V": -0.063, "Hartree–Fock": 0.328, "MP2": 0.253, "CCSD(T)": 0.231, "ZBL": 0.755, "Kr–C": 0.577, "Molière": 0.695}, {"distance_Å": 2.4, "r²SCAN": 0.122, "LDA": -0.112, "PBE0": 0.14, "ωB97M-V": -0.012, "Hartree–Fock": 0.226, "MP2": 0.168, "CCSD(T)": 0.15, "ZBL": 0.475, "Kr–C": 0.327, "Molière": 0.38}, {"distance_Å": 2.6, "r²SCAN": 0.08, "LDA": -0.082, "PBE0": 0.088, "ωB97M-V": -0.027, "Hartree–Fock": 0.155, "MP2": 0.109, "CCSD(T)": 0.095, "ZBL": 0.305, "Kr–C": 0.187, "Molière": 0.209}, {"distance_Å": 2.8, "r²SCAN": 0.051, "LDA": -0.058, "PBE0": 0.054, "ωB97M-V": -0.018, "Hartree–Fock": 0.106, "MP2": 0.056, "CCSD(T)": 0.059, "ZBL": 0.2, "Kr–C": 0.107, "Molière": 0.116}], "closest_approach": {"about": "The turning point of a head-on collision with that energy in the centre-of-mass frame, by interpolating each method's energies.", "values": [{"energy_eV": 1, "distance_Å": {"r²SCAN": 1.532, "LDA": 1.353, "PBE0": 1.508, "ωB97M-V": 1.45, "Hartree–Fock": 1.721, "MP2": 1.428, "CCSD(T)": 1.488, "ZBL": 2.084, "Kr–C": 2.01, "Molière": 2.081}, "formulas'_errors_in_%_of_r²SCAN's_distance": {"ZBL": 36.0, "Kr–C": 31.2, "Molière": 35.9}, "of_the_methods_but_Hartree–Fock": {"spread_in_%_of_r²SCAN's_distance": 11.7, "against_ZBL": "all stop the atoms closer together"}}, {"energy_eV": 3, "distance_Å": {"r²SCAN": 1.301, "LDA": 1.228, "PBE0": 1.296, "ωB97M-V": 1.282, "Hartree–Fock": 1.413, "MP2": 1.273, "CCSD(T)": 1.298, "ZBL": 1.666, "Kr–C": 1.64, "Molière": 1.728}, "formulas'_errors_in_%_of_r²SCAN's_distance": {"ZBL": 28.0, "Kr–C": 26.1, "Molière": 32.9}, "of_the_methods_but_Hartree–Fock": {"spread_in_%_of_r²SCAN's_distance": 5.6, "against_ZBL": "all stop the atoms closer together"}}, {"energy_eV": 10, "distance_Å": {"r²SCAN": 1.071, "LDA": 1.041, "PBE0": 1.068, "ωB97M-V": 1.067, "Hartree–Fock": 1.112, "MP2": 1.06, "CCSD(T)": 1.069, "ZBL": 1.267, "Kr–C": 1.262, "Molière": 1.356}, "formulas'_errors_in_%_of_r²SCAN's_distance": {"ZBL": 18.3, "Kr–C": 17.8, "Molière": 26.6}, "of_the_methods_but_Hartree–Fock": {"spread_in_%_of_r²SCAN's_distance": 2.8, "against_ZBL": "all stop the atoms closer together"}}, {"energy_eV": 30, "distance_Å": {"r²SCAN": 0.854, "LDA": 0.843, "PBE0": 0.853, "ωB97M-V": 0.853, "Hartree–Fock": 0.868, "MP2": 0.85, "CCSD(T)": 0.854, "ZBL": 0.953, "Kr–C": 0.952, "Molière": 1.036}, "formulas'_errors_in_%_of_r²SCAN's_distance": {"ZBL": 11.5, "Kr–C": 11.4, "Molière": 21.3}, "of_the_methods_but_Hartree–Fock": {"spread_in_%_of_r²SCAN's_distance": 1.4, "against_ZBL": "all stop the atoms closer together"}}, {"energy_eV": 100, "distance_Å": {"r²SCAN": 0.622, "LDA": 0.619, "PBE0": 0.622, "ωB97M-V": 0.622, "Hartree–Fock": 0.626, "MP2": 0.621, "CCSD(T)": 0.622, "ZBL": 0.663, "Kr–C": 0.664, "Molière": 0.716}, "formulas'_errors_in_%_of_r²SCAN's_distance": {"ZBL": 6.5, "Kr–C": 6.7, "Molière": 15.0}, "of_the_methods_but_Hartree–Fock": {"spread_in_%_of_r²SCAN's_distance": 0.5, "against_ZBL": "all stop the atoms closer together"}}, {"energy_eV": 300, "distance_Å": {"r²SCAN": 0.4406, "LDA": 0.4397, "PBE0": 0.4404, "ωB97M-V": 0.4404, "Hartree–Fock": 0.4415, "MP2": 0.4401, "CCSD(T)": 0.4404, "ZBL": 0.4505, "Kr–C": 0.4516, "Molière": 0.4685}, "formulas'_errors_in_%_of_r²SCAN's_distance": {"ZBL": 2.3, "Kr–C": 2.5, "Molière": 6.3}, "of_the_methods_but_Hartree–Fock": {"spread_in_%_of_r²SCAN's_distance": 0.2, "against_ZBL": "all stop the atoms closer together"}}, {"energy_eV": 1000, "distance_Å": {"r²SCAN": 0.2701, "LDA": 0.2697, "PBE0": 0.27, "ωB97M-V": 0.27, "Hartree–Fock": 0.2704, "MP2": 0.27, "CCSD(T)": 0.2701, "ZBL": 0.2735, "Kr–C": 0.2718, "Molière": 0.2696}, "formulas'_errors_in_%_of_r²SCAN's_distance": {"ZBL": 1.3, "Kr–C": 0.6, "Molière": -0.2}, "of_the_methods_but_Hartree–Fock": {"spread_in_%_of_r²SCAN's_distance": 0.1, "against_ZBL": "all stop the atoms closer together"}}, {"energy_eV": 3000, "distance_Å": {"r²SCAN": 0.1519, "LDA": 0.1519, "PBE0": 0.1519, "ωB97M-V": 0.1519, "Hartree–Fock": 0.152, "MP2": 0.1519, "CCSD(T)": 0.1519, "ZBL": 0.1571, "Kr–C": 0.1552, "Molière": 0.1516}, "formulas'_errors_in_%_of_r²SCAN's_distance": {"ZBL": 3.4, "Kr–C": 2.2, "Molière": -0.2}, "of_the_methods_but_Hartree–Fock": {"spread_in_%_of_r²SCAN's_distance": 0.0, "against_ZBL": "all stop the atoms closer together"}}]}, "momentum_transfer_cross_section": {"about": "The classical scattering integral of 1 − cos θ over the impact area, at that energy in the centre-of-mass frame, by our own quadrature. A calculated curve counts only where it's positive, so the pair's attraction is left out. The nuclear stopping is the energy that the moving atom loses to one at rest, integrated over the impact area, and so is that area times half its loss in a head-on collision. It's for the elements' mean masses, and leaves out electronic stopping.", "values": [{"energy_eV": 100, "area_Å²": {"r²SCAN": 1.5, "LDA": 1.49, "PBE0": 1.5, "ωB97M-V": 1.51, "Hartree–Fock": 1.53, "MP2": 1.5, "CCSD(T)": 1.5, "ZBL": 1.76, "Kr–C": 1.76, "Molière": 2.08}, "formulas'_errors_in_%_of_r²SCAN's_area": {"ZBL": 16.8, "Kr–C": 17.2, "Molière": 38.4}, "nuclear_stopping": {"He on Rh": {"energy_in_the_laboratory_eV": 104, "eV_Å²": {"r²SCAN": 11.3, "ZBL": 13.2}}, "Rh on He": {"energy_in_the_laboratory_eV": 2671, "eV_Å²": {"r²SCAN": 290.0, "ZBL": 338.0}}}}, {"energy_eV": 300, "area_Å²": {"r²SCAN": 0.79, "LDA": 0.787, "PBE0": 0.789, "ωB97M-V": 0.79, "Hartree–Fock": 0.793, "MP2": 0.788, "CCSD(T)": 0.789, "ZBL": 0.854, "Kr–C": 0.859, "Molière": 0.966}, "formulas'_errors_in_%_of_r²SCAN's_area": {"ZBL": 8.1, "Kr–C": 8.8, "Molière": 22.3}, "nuclear_stopping": {"He on Rh": {"energy_in_the_laboratory_eV": 312, "eV_Å²": {"r²SCAN": 17.7, "ZBL": 19.2}}, "Rh on He": {"energy_in_the_laboratory_eV": 8013, "eV_Å²": {"r²SCAN": 456.0, "ZBL": 493.0}}}}, {"energy_eV": 1000, "area_Å²": {"r²SCAN": 0.333, "LDA": 0.332, "PBE0": 0.333, "ωB97M-V": 0.333, "Hartree–Fock": 0.334, "MP2": 0.333, "CCSD(T)": 0.333, "ZBL": 0.34, "Kr–C": 0.339, "Molière": 0.347}, "formulas'_errors_in_%_of_r²SCAN's_area": {"ZBL": 1.9, "Kr–C": 1.6, "Molière": 4.3}, "nuclear_stopping": {"He on Rh": {"energy_in_the_laboratory_eV": 1039, "eV_Å²": {"r²SCAN": 24.9, "ZBL": 25.4}}, "Rh on He": {"energy_in_the_laboratory_eV": 26710, "eV_Å²": {"r²SCAN": 641.0, "ZBL": 654.0}}}}, {"energy_eV": 3000, "area_Å²": {"r²SCAN": 0.119, "LDA": 0.119, "PBE0": 0.119, "ωB97M-V": 0.119, "Hartree–Fock": 0.119, "MP2": 0.119, "CCSD(T)": 0.119, "ZBL": 0.125, "Kr–C": 0.123, "Molière": 0.119}, "formulas'_errors_in_%_of_r²SCAN's_area": {"ZBL": 4.9, "Kr–C": 3.0, "Molière": 0.1}, "nuclear_stopping": {"He on Rh": {"energy_in_the_laboratory_eV": 3117, "eV_Å²": {"r²SCAN": 26.7, "ZBL": 28.0}}, "Rh on He": {"energy_in_the_laboratory_eV": 80129, "eV_Å²": {"r²SCAN": 687.0, "ZBL": 721.0}}}}]}, "electronic_states": {"about": "In r²SCAN. The screening is the energy as a share of the bare nuclei's repulsion. The spin is the excess of electrons with one spin over those with the other, or 2S. Where S² is well over S(S + 1), the determinant mixes several spin states, and its spin needn't be the true ground state's. Other methods' spins are given where their lowest configuration's differs. A dipole is positive if the second atom's end is. The next configuration's energy is over the lowest's, and is given only where one that was run lies within 1 eV. It has to differ in its numbers of σ, π, δ or φ electrons, or of doubly filled orbitals.", "values": [{"distance_Å": 0.07, "screening": 0.571, "electrons": "19 σ, 20 π, 8 δ", "spin": 1, "S²": 0.75, "highest_filled_level_eV": -4.61, "dipole_D": 0.6, "starts_tried": 7}, {"distance_Å": 0.1, "screening": 0.474, "electrons": "19 σ, 20 π, 8 δ", "spin": 1, "S²": 0.75, "highest_filled_level_eV": -4.65, "dipole_D": 0.67, "starts_tried": 8}, {"distance_Å": 0.125, "screening": 0.409, "electrons": "19 σ, 20 π, 8 δ", "spin": 1, "S²": 0.75, "highest_filled_level_eV": -4.71, "dipole_D": 0.71, "starts_tried": 7}, {"distance_Å": 0.15, "screening": 0.355, "electrons": "19 σ, 20 π, 8 δ", "spin": 1, "S²": 0.75, "highest_filled_level_eV": -4.76, "dipole_D": 0.73, "starts_tried": 7}, {"distance_Å": 0.2, "screening": 0.278, "electrons": "19 σ, 20 π, 8 δ", "spin": 1, "S²": 0.75, "highest_filled_level_eV": -4.81, "dipole_D": 0.74, "starts_tried": 7}, {"distance_Å": 0.25, "screening": 0.226, "electrons": "19 σ, 20 π, 8 δ", "spin": 1, "S²": 0.75, "highest_filled_level_eV": -4.85, "dipole_D": 0.82, "starts_tried": 7}, {"distance_Å": 0.3, "screening": 0.185, "electrons": "19 σ, 20 π, 8 δ", "spin": 1, "S²": 0.75, "highest_filled_level_eV": -4.93, "dipole_D": 0.97, "starts_tried": 7}, {"distance_Å": 0.35, "screening": 0.151, "electrons": "19 σ, 20 π, 8 δ", "spin": 1, "S²": 0.75, "highest_filled_level_eV": -5.02, "dipole_D": 1.09, "starts_tried": 7}, {"distance_Å": 0.4, "screening": 0.122, "electrons": "19 σ, 20 π, 8 δ", "spin": 1, "S²": 0.75, "highest_filled_level_eV": -4.81, "dipole_D": 1.19, "starts_tried": 10}, {"distance_Å": 0.45, "screening": 0.0979, "electrons": "19 σ, 20 π, 8 δ", "spin": 1, "S²": 0.75, "highest_filled_level_eV": -4.61, "dipole_D": 1.27, "next_configuration_eV": 0.98, "starts_tried": 10}, {"distance_Å": 0.5, "screening": 0.0791, "electrons": "19 σ, 20 π, 8 δ", "spin": 1, "S²": 0.75, "highest_filled_level_eV": -4.47, "dipole_D": 1.33, "next_configuration_eV": 0.74, "starts_tried": 10}, {"distance_Å": 0.6, "screening": 0.0524, "electrons": "19 σ, 20 π, 8 δ", "spin": 1, "S²": 0.75, "highest_filled_level_eV": -4.29, "dipole_D": 1.4, "next_configuration_eV": 0.4, "starts_tried": 12}, {"distance_Å": 0.7, "screening": 0.0355, "electrons": "19 σ, 20 π, 8 δ", "spin": 1, "S²": 0.76, "highest_filled_level_eV": -4.2, "dipole_D": 1.41, "next_configuration_eV": 0.2, "starts_tried": 13}, {"distance_Å": 0.8, "screening": 0.0243, "electrons": "19 σ, 20 π, 8 δ", "spin": 1, "S²": 0.76, "highest_filled_level_eV": -4.16, "dipole_D": 1.35, "next_configuration_eV": 0.11, "starts_tried": 14}, {"distance_Å": 0.9, "screening": 0.0166, "electrons": "19 σ, 20 π, 8 δ", "spin": 1, "S²": 0.76, "highest_filled_level_eV": -4.1, "dipole_D": 1.23, "next_configuration_eV": 0.05, "starts_tried": 14}, {"distance_Å": 1.0, "screening": 0.0111, "electrons": "20 σ, 20 π, 7 δ", "spin": 1, "S²": 0.76, "highest_filled_level_eV": -5.06, "dipole_D": 1.7, "next_configuration_eV": 0.01, "starts_tried": 14}, {"distance_Å": 1.1, "screening": 0.00732, "electrons": "20 σ, 20 π, 7 δ", "spin": 1, "S²": 0.76, "highest_filled_level_eV": -4.85, "dipole_D": 1.56, "next_configuration_eV": 0.08, "starts_tried": 15}, {"distance_Å": 1.2, "screening": 0.00472, "electrons": "20 σ, 20 π, 7 δ", "spin": 1, "S²": 0.76, "highest_filled_level_eV": -4.64, "dipole_D": 1.39, "next_configuration_eV": 0.15, "starts_tried": 18}, {"distance_Å": 1.3, "screening": 0.00302, "electrons": "20 σ, 20 π, 7 δ", "spin": 1, "S²": 0.77, "highest_filled_level_eV": -4.43, "dipole_D": 1.19, "next_configuration_eV": 0.19, "starts_tried": 18}, {"distance_Å": 1.4, "screening": 0.00195, "electrons": "20 σ, 20 π, 7 δ", "spin": 1, "S²": 0.78, "highest_filled_level_eV": -4.24, "dipole_D": 0.96, "spin_in_other_methods": {"Hartree–Fock": 3}, "next_configuration_eV": 0.22, "starts_tried": 18}, {"distance_Å": 1.5, "screening": 0.00132, "electrons": "20 σ, 20 π, 7 δ", "spin": 1, "S²": 0.82, "highest_filled_level_eV": -4.08, "dipole_D": 0.72, "spin_in_other_methods": {"Hartree–Fock": 3}, "next_configuration_eV": 0.23, "starts_tried": 18}, {"distance_Å": 1.6, "screening": 0.000968, "electrons": "20 σ, 20 π, 7 δ", "spin": 1, "S²": 0.92, "highest_filled_level_eV": -3.98, "dipole_D": 0.41, "spin_in_other_methods": {"Hartree–Fock": 3}, "next_configuration_eV": 0.23, "starts_tried": 19}, {"distance_Å": 1.8, "screening": 0.000715, "electrons": "20 σ, 20 π, 7 δ", "spin": 1, "S²": 1.16, "highest_filled_level_eV": -3.96, "dipole_D": -0.09, "spin_in_other_methods": {"Hartree–Fock": 3}, "next_configuration_eV": 0.03, "starts_tried": 19}, {"distance_Å": 2.0, "screening": 0.000474, "electrons": "20 σ, 20 π, 7 δ", "spin": 3, "S²": 3.75, "highest_filled_level_eV": -4.48, "dipole_D": -1.56, "spin_in_other_methods": {"LDA": 1, "ωB97M-V": 1, "MP2": 1}, "next_configuration_eV": 0.16, "starts_tried": 23}, {"distance_Å": 2.2, "screening": 0.000322, "electrons": "20 σ, 20 π, 7 δ", "spin": 3, "S²": 3.75, "highest_filled_level_eV": -4.61, "dipole_D": -1.21, "spin_in_other_methods": {"LDA": 1, "ωB97M-V": 1}, "next_configuration_eV": 0.12, "starts_tried": 22}, {"distance_Å": 2.4, "screening": 0.000226, "electrons": "20 σ, 20 π, 7 δ", "spin": 3, "S²": 3.75, "highest_filled_level_eV": -4.71, "dipole_D": -0.91, "spin_in_other_methods": {"LDA": 1, "ωB97M-V": 1}, "next_configuration_eV": 0.07, "starts_tried": 22}, {"distance_Å": 2.6, "screening": 0.00016, "electrons": "20 σ, 20 π, 7 δ", "spin": 3, "S²": 3.75, "highest_filled_level_eV": -4.79, "dipole_D": -0.66, "spin_in_other_methods": {"LDA": 1, "ωB97M-V": 1}, "next_configuration_eV": 0.04, "starts_tried": 21}, {"distance_Å": 2.8, "screening": 0.000111, "electrons": "20 σ, 20 π, 7 δ", "spin": 3, "S²": 3.75, "highest_filled_level_eV": -4.84, "dipole_D": -0.47, "spin_in_other_methods": {"LDA": 1, "ωB97M-V": 1, "MP2": 1}, "next_configuration_eV": 0.02, "starts_tried": 21}]}, "convergence_with_the_basis": [{"distance_Å": 0.15, "r²SCAN_eV": {"double_zeta": 3074.6, "triple_zeta": 3070.5, "quadruple_zeta": 3069.7}, "triple_over_quadruple_in_%": 0.0}, {"distance_Å": 0.45, "r²SCAN_eV": {"double_zeta": 283.5, "triple_zeta": 282.0, "quadruple_zeta": 281.4}, "triple_over_quadruple_in_%": 0.2}, {"distance_Å": 0.9, "r²SCAN_eV": {"double_zeta": 24.33, "triple_zeta": 23.87, "quadruple_zeta": 23.83}, "triple_over_quadruple_in_%": 0.2}, {"distance_Å": 1.3, "r²SCAN_eV": {"double_zeta": 3.052, "triple_zeta": 3.013, "quadruple_zeta": 3.018}, "triple_over_quadruple_in_%": -0.2}], "against_VASP": {"about": "How close VASP's PAW files can come. These are other runs than those above: r²SCAN without spin and with Fermi smearing of 0.3 eV, for the pair and its atoms, so that both codes treat spin and occupations alike. The values are free energies. VASP had its PBE-made files, a cubic box of 11 Å and the stated cutoff. Its error is against PySCF with all electrons, and includes those of its frozen cores, its overlapping spheres, its cutoff and its box, and that of PySCF's basis. The box's reached 3.5% in tests with Cs, at 3 eV. VASP's error is given as a percentage only where the all-electron repulsion is over 3 eV. A null is a run that didn't converge or finish, as VASP's may not where its spheres overlap far.", "values": [{"distance_Å": 0.5, "all_electrons_eV": 204.6, "VASP_eV": {"He and Rh at 400 eV": 155.0, "He and Rh_pv at 400 eV": 247.0, "He_GW and Rh_sv_GW at 900 eV": 238.1}, "error_in_%": {"He and Rh at 400 eV": -24.2, "He and Rh_pv at 400 eV": 20.7, "He_GW and Rh_sv_GW at 900 eV": 16.4}}, {"distance_Å": 0.6, "all_electrons_eV": 112.8, "VASP_eV": {"He and Rh at 400 eV": 95.93, "He and Rh_pv at 400 eV": 144.6, "He_GW and Rh_sv_GW at 900 eV": 131.6}, "error_in_%": {"He and Rh at 400 eV": -14.9, "He and Rh_pv at 400 eV": 28.2, "He_GW and Rh_sv_GW at 900 eV": 16.6}}, {"distance_Å": 0.7, "all_electrons_eV": 65.25, "VASP_eV": {"He and Rh at 400 eV": 59.25, "He and Rh_pv at 400 eV": 83.12, "He_GW and Rh_sv_GW at 900 eV": 75.31}, "error_in_%": {"He and Rh at 400 eV": -9.2, "He and Rh_pv at 400 eV": 27.4, "He_GW and Rh_sv_GW at 900 eV": 15.4}}, {"distance_Å": 0.8, "all_electrons_eV": 38.84, "VASP_eV": {"He and Rh at 400 eV": 35.76, "He and Rh_pv at 400 eV": 46.53, "He_GW and Rh_sv_GW at 900 eV": 43.41}, "error_in_%": {"He and Rh at 400 eV": -7.9, "He and Rh_pv at 400 eV": 19.8, "He_GW and Rh_sv_GW at 900 eV": 11.8}}, {"distance_Å": 0.9, "all_electrons_eV": 23.28, "VASP_eV": {"He and Rh at 400 eV": 20.92, "He and Rh_pv at 400 eV": 25.55, "He_GW and Rh_sv_GW at 900 eV": 24.97}, "error_in_%": {"He and Rh at 400 eV": -10.1, "He and Rh_pv at 400 eV": 9.7, "He_GW and Rh_sv_GW at 900 eV": 7.2}}, {"distance_Å": 1.0, "all_electrons_eV": 13.85, "VASP_eV": {"He and Rh at 400 eV": 12.01, "He and Rh_pv at 400 eV": 14.05, "He_GW and Rh_sv_GW at 900 eV": 14.37}, "error_in_%": {"He and Rh at 400 eV": -13.3, "He and Rh_pv at 400 eV": 1.5, "He_GW and Rh_sv_GW at 900 eV": 3.8}}, {"distance_Å": 1.1, "all_electrons_eV": 8.095, "VASP_eV": {"He and Rh at 400 eV": 6.935, "He and Rh_pv at 400 eV": 7.888, "He_GW and Rh_sv_GW at 900 eV": 8.254}, "error_in_%": {"He and Rh at 400 eV": -14.3, "He and Rh_pv at 400 eV": -2.5, "He_GW and Rh_sv_GW at 900 eV": 2.0}}, {"distance_Å": 1.2, "all_electrons_eV": 4.628, "VASP_eV": {"He and Rh at 400 eV": 4.094, "He and Rh_pv at 400 eV": 4.518, "He_GW and Rh_sv_GW at 900 eV": 4.691}, "error_in_%": {"He and Rh at 400 eV": -11.5, "He and Rh_pv at 400 eV": -2.4, "He_GW and Rh_sv_GW at 900 eV": 1.3}}, {"distance_Å": 1.3, "all_electrons_eV": 2.58, "VASP_eV": {"He and Rh at 400 eV": 2.431, "He and Rh_pv at 400 eV": 2.574, "He_GW and Rh_sv_GW at 900 eV": 2.615}}, {"distance_Å": 1.4, "all_electrons_eV": 1.399, "VASP_eV": {"He and Rh at 400 eV": 1.397, "He and Rh_pv at 400 eV": 1.421, "He_GW and Rh_sv_GW at 900 eV": 1.421}}, {"distance_Å": 1.5, "all_electrons_eV": 0.74, "VASP_eV": {"He and Rh at 400 eV": 0.76, "He and Rh_pv at 400 eV": 0.756, "He_GW and Rh_sv_GW at 900 eV": 0.753}}, {"distance_Å": 1.6, "all_electrons_eV": 0.385, "VASP_eV": {"He and Rh at 400 eV": 0.397, "He and Rh_pv at 400 eV": 0.395, "He_GW and Rh_sv_GW at 900 eV": 0.393}}]}, "notes_on_the_results": {"doubts": ["At 1.3 Å a coupled-cluster amplitude is over 0.25, so one determinant describes the pair poorly, and MP2 and CCSD(T) are less sure there."]}, "run_times": ["a free atom's levels in PySCF, in r²SCAN and then Hartree–Fock, to choose its frozen core, 2 runs (1 atoms): 2 to 23 s each on 16 vCPUs (AMD EPYC).", "all-electron runs of a free atom in PySCF: a search of its configurations in r²SCAN, and then LDA, PBE0, ωB97M-V, Hartree–Fock, MP2 and CCSD(T), 2 runs (1 atoms): 6 to 180 s each on 16 vCPUs (AMD EPYC).", "all-electron runs of the pair at each distance in PySCF: a search of its configurations in r²SCAN, and then LDA, PBE0, ωB97M-V, Hartree–Fock, MP2 and CCSD(T) (2 atoms): 2,223 s on 32 vCPUs (AMD EPYC).", "a search of the pair's configurations, in all-electron Hartree–Fock in PySCF (2 atoms): 519 s on 16 vCPUs (AMD EPYC).", "all-electron runs of a free atom in PySCF, from each high-spin filling of its s and d orbitals: r²SCAN, LDA, PBE0, ωB97M-V, Hartree–Fock, MP2 and CCSD(T) (1 atoms): 327 s on 16 vCPUs (Intel Xeon).", "all-electron r²SCAN single points without spin in PySCF, of the pair and its atoms (2 atoms): 50 s on 16 vCPUs (AMD EPYC)."]}